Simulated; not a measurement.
{"formula": "K2MnBr6", "space_group": "P2_1/c", "property": "a calculation that gave no result", "of": {"calculation": "magnetocrystalline anisotropy", "settings": {"functional": "r2SCAN", "self-consistent": false}}, "method": {"name": "magnetocrystalline anisotropy, for the crystal as relaxed in r²SCAN+U+rVV10 (U = 1.7 eV on Mn)", "program": "dft"}, "notes": ["The remaining notes are on the crystal's structure and ground state.", "In our tests on five chlorides and bromides, the gap in r²SCAN with a U was up to 1.5 eV too narrow.", "r²SCAN+U+rVV10 can choose the wrong magnetic order, or give one to a crystal that really has none."], "structure": {"cell": {"a": 7.072, "b": 7.08, "c": 12.717, "beta": 124.42}, "sites": [["K", "4e", 0.239, 0.0262, 0.7505], ["Mn", "2a", 0, 0, 0], ["Br", "4e", 0.1995, 0.2195, 0.4911], ["Br", "4e", 0.2644, 0.7088, 0.4846], ["Br", "4e", 0.2652, 0.5069, 0.7361]], "relaxed_in": "r²SCAN+U+rVV10 (U = 1.7 eV on Mn)", "starting_structure": "a guess, made by putting other elements into another crystal's structure, and relaxing or resizing it with learned potentials"}, "ground_state": {"method": "r²SCAN+U+rVV10", "program": "dft", "energy_above_hull_meV_per_atom": 45, "magnetic_order": "ferromagnetic"}, "notes_on_the_results": {"notes": ["The anisotropy is not settled, since second variation comes out unstable, and self-consistent runs alone aren't made for an order of so low a symmetry. The finest k-mesh has 36 points, with a smearing of 0.05 eV. An unstable response may be the method's fault, or the calculated collinear order may be no minimum."]}, "run_times": {"this_calculation": ["r²SCAN single point with force-theorem magnetic anisotropy, stopped by an error, 3 runs (18 atoms, 36 k-points, spin-polarised): 66 s to 2.6 min each on 16 vCPUs (Intel Xeon), summing to 5.4 min.", "r²SCAN single point (18 atoms, 36 k-points, spin-polarised): 21 s on 16 vCPUs (Intel Xeon).", "pymatgen, Ewald sums of magnetic dipoles: 1 s on 4 vCPUs (AMD EPYC).", "Together these used 92 vCPU-minutes."]}}